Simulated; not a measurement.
{"subject": "a clean grain boundary", "material": "Mo (bcc)", "boundary": "Σ3 (77-2)/(1 1 10)[1-10] asymmetric tilt boundary", "method": "Plane-wave PAW DFT in our DFT code, at 0 K, without vibrations or spin–orbit coupling. The cell is a periodic bicrystal of 85 atoms, with two equivalent boundaries about 13 Å apart. r²SCAN relaxed its atoms (to 0.01 eV/Å, from a shaken start in place of the program's test for saddles) and its third vector, with the other two held at r²SCAN's bulk lattice. The boundary's energy is the bicrystal's excess over the perfect crystal, on the same k-points in the plane. The work of separation is the energy to part one boundary into two faces in the same repeat, so it has no plastic work and no larger reconstruction. The faces are as the cut leaves them, and may keep part of the boundary. r²SCAN relaxed the faces on a coarser mesh, and their energy is on the bicrystal's. The values in PBEsol and RPBE are single points on r²SCAN's structures, scaled evenly to each method's own bulk volume. The bicrystal's mesh has 64 k-points, a Gaussian smearing of 0.15 eV is extrapolated to none, and the smooth cutoff's middle is 450 eV in r²SCAN, 450 eV in PBEsol and 450 eV in RPBE. The search for lower electronic states was on for these energies.", "search": "Potentials only proposed the structures. 828 trials, many with annealing, varied the grains' slide and the boundary's number of atoms, in repeats of up to 2 coincidence cells. Most ran on the learned potential NEP89, and the learned potential PET-MAD ranked the best. The first two searches, which were independent, ended on the same energy. r²SCAN relaxed 4 candidates, and this is the lowest that ended soundly, or the simplest within 0.003 J/m² plus 0.7% of it. The cut is the weakest that the potential found among 69 flat and wavy ones, with the two weakest compared in r²SCAN.", "lab_check": "This sort missed its lab check, of clean boundaries in metals. The median of three of our higher-energy boundaries stood for a polycrystal. The energies were measured hot, and ours are at 0 K. Works of separation are unchecked.", "our_tests": "These are of samples from all our crystals. Of 62 boundaries searched again, about three times as long and from other seeds, 4 fell by 3 to 5% in energy and no other by over 1%. In 30, grains 1.7 times as thick changed the energy by 1.3% on average (at most 6.5%), and the excess volume by 0.03 Å (10% of its mean). Relaxing 13 again, with no symmetry and the program's own tolerances and test for saddles, left 12 within 0.5%, while one grain of the other transformed. On six, VASP's r²SCAN was within 3% of our DFT code's in the work of separation, and in the energy within 4%, or 0.003 J/m² for a twin of 0.02.", "geometry": {"disorientation_deg": 60.0, "lower_grain's_directions": {"x": "[1-10]", "y": "[-1-1-7]"}, "r²SCAN_lattice_constants_A": [3.151, 3.151, 3.151], "in_series": ["the misorientation of the (111) twin, on other planes through [1-10], at 46.7° (the plane's inclination to (111))"]}, "boundary_energy_J_m2": {"r²SCAN": 1.558, "PBEsol": 1.499, "RPBE": 1.376}, "work_of_separation_J_m2": {"r²SCAN": 5.11, "PBEsol": 5.43, "RPBE": 4.45}, "agreement": "The methods agree on the sign of the boundary's energy, and span 12% of r²SCAN's value. The methods agree on the sign of the work of separation, and span 19% of r²SCAN's value.", "r²SCAN_form": {"about": "A bond joins atoms within 3.8 Å. An atom is disturbed if its nearest shells, of twelve or more atoms, lie, as a root mean square, over a tenth of the shortest bond from their places in either grain. A hole's radius is the distance from its middle to the nearest nucleus. Counts are for one boundary.", "excess_volume_A3_per_A2": 0.18, "repeat_in_coincidence_cells": 1, "repeat's_area_A2": 50.1, "the_boundary's_plane_is": "no mirror or glide plane", "disturbed_atoms_per_nm2": 31.9, "net_bonds_missing_per_nm2": 16.0, "bonds_cut_in_separation_per_nm2": 47.9, "shortest_distances_A": {"bicrystal": {"Mo–Mo": 2.46}, "bulk": {"Mo–Mo": 2.73}}, "roomiest_hole's_radius_A": {"bicrystal": 2.12, "bulk": 1.76}}, "r²SCAN_sites": {"about": "The 12 most disturbed of the boundary's unlike sites, and then the bulk's.", "columns": ["element", "height_over_the_boundary_A", "in_each_repeat", "bonds", "shortest_bond_A", "mean_bond_A", "voronoi_volume_A3", "bader_charge_e"], "rows": [["Mo", -0.3, 1, 12, 2.48, 2.83, 15.3, -0.13], ["Mo", 0.62, 1, 11, 2.46, 2.78, 15.3, -0.21], ["Mo", -1.15, 1, 12, 2.46, 2.83, 15.4, -0.13], ["Mo", 1.49, 1, 13, 2.48, 2.86, 15.2, -0.07], ["Mo", -0.37, 1, 14, 2.7, 2.92, 16.0, 0.04], ["Mo", -2.0, 1, 12, 2.52, 2.84, 15.7, -0.13], ["Mo", 0.66, 1, 14, 2.73, 2.98, 17.5, 0.08], ["Mo", 1.6, 1, 14, 2.72, 2.98, 17.5, 0.06], ["Mo", -0.7, 1, 13, 2.69, 2.95, 17.2, 0.05], ["Mo", -1.28, 1, 14, 2.72, 2.94, 16.7, 0.08], ["Mo", 1.06, 1, 13, 2.64, 2.93, 16.9, 0.05], ["Mo", -1.62, 1, 13, 2.68, 2.94, 17.1, 0.05], ["Mo", "bulk", null, 14, 2.73, 2.91, 15.6, 0.0]]}, "r²SCAN_other_forms": [{"repeat_in_coincidence_cells": 2, "boundary_energy_J_m2": 1.723, "excess_volume_A3_per_A2": 0.18}, {"repeat_in_coincidence_cells": 1, "boundary_energy_J_m2": 1.745, "excess_volume_A3_per_A2": 0.2}], "r²SCAN_structure": {"about": "The relaxed bicrystal, in Cartesian Å. One boundary lies at z = 13.44, and the other at about 0.", "cell": [[4.456, 0.0, 0.0], [0.0, 11.251, 0.0], [2.228, 3.32, 26.878]], "atoms": ["Mo 1.11 7.55 0.76", "Mo 3.34 9.34 0.83", "Mo 1.11 10.84 1.16", "Mo 3.34 1.03 1.61", "Mo 1.11 2.69 1.74", "Mo 3.34 4.21 2.09", "Mo 1.11 5.70 2.47", "Mo 3.34 7.28 2.75", "Mo 1.11 8.85 3.07", "Mo 3.34 10.36 3.38", "Mo 1.11 0.67 3.68", "Mo 3.34 2.22 3.98", "Mo 1.11 3.75 4.29", "Mo 3.34 5.29 4.59", "Mo 1.11 6.83 4.94", "Mo 3.34 8.37 5.24", "Mo 1.11 9.92 5.55", "Mo 3.34 11.47 5.87", "Mo 1.11 1.76 6.16", "Mo 3.34 3.31 6.48", "Mo 1.11 4.86 6.79", "Mo 3.34 6.39 7.11", "Mo 1.11 7.94 7.43", "Mo 3.34 9.49 7.74", "Mo 1.11 11.04 8.04", "Mo 3.34 1.33 8.36", "Mo 1.11 2.88 8.67", "Mo 3.34 4.42 8.96", "Mo 1.11 5.96 9.31", "Mo 3.34 7.50 9.61", "Mo 1.11 9.03 9.92", "Mo 3.34 10.58 10.22", "Mo 1.11 12.14 10.52", "Mo 3.34 2.40 10.83", "Mo 1.11 3.97 11.16", "Mo 3.34 5.55 11.44", "Mo 1.11 7.04 11.81", "Mo 3.34 8.56 12.16", "Mo 1.11 10.22 12.29", "Mo 3.34 11.66 12.74", "Mo 1.11 1.91 13.07", "Mo 3.34 3.70 13.14", "Mo 5.57 8.50 14.06", "Mo 3.34 6.46 14.09", "Mo 5.57 4.24 14.50", "Mo 3.34 1.98 14.93", "Mo 5.57 11.08 15.04", "Mo 3.34 8.84 15.41", "Mo 5.57 6.59 15.71", "Mo 3.34 4.44 16.03", "Mo 5.57 2.22 16.34", "Mo 3.34 11.24 16.61", "Mo 5.57 9.06 16.97", "Mo 3.34 6.86 17.27", "Mo 5.57 4.64 17.59", "Mo 3.34 2.44 17.93", "Mo 5.57 11.47 18.21", "Mo 3.34 9.27 18.51", "Mo 5.57 7.07 18.82", "Mo 3.34 4.86 19.16", "Mo 5.57 2.65 19.45", "Mo 3.34 11.69 19.74", "Mo 5.57 9.50 20.08", "Mo 3.34 7.29 20.39", "Mo 5.57 5.07 20.70", "Mo 3.34 2.88 21.04", "Mo 5.57 11.92 21.33", "Mo 3.34 9.71 21.62", "Mo 5.57 7.50 21.96", "Mo 3.34 5.30 22.27", "Mo 5.57 3.10 22.57", "Mo 3.34 12.14 22.85", "Mo 5.57 9.93 23.19", "Mo 3.34 7.71 23.51", "Mo 5.57 5.51 23.81", "Mo 3.34 3.33 24.17", "Mo 5.57 12.35 24.45", "Mo 3.34 10.13 24.75", "Mo 5.57 7.98 25.07", "Mo 3.34 5.73 25.37", "Mo 5.57 3.49 25.74", "Mo 3.34 12.59 25.85", "Mo 5.57 10.33 26.28", "Mo 3.34 8.11 26.69", "Mo 5.57 6.07 26.72"]}, "run_times": ["search for the boundary's low forms, on the learned potential NEP89 (in LAMMPS) and the learned potential PET-MAD, 2 runs: 415 to 473 s each on 16 vCPUs (AMD EPYC).", "r²SCAN relaxation of the bulk, in our DFT code (1 atoms): 12 s on 16 vCPUs (AMD EPYC).", "r²SCAN relaxation of one form of the boundary, with single points of it and of the perfect crystal, in our DFT code, 3 runs (84 to 85 atoms): 433 to 542 s each on 16 vCPUs (AMD EPYC, Intel Xeon).", "r²SCAN relaxation of one form of the boundary, with single points of it and of the perfect crystal, in our DFT code (164 atoms): 572 s on 32 vCPUs (AMD EPYC).", "r²SCAN single points of the bicrystal and the perfect crystal, in our DFT code, 2 runs (84 to 85 atoms): 3,014 to 3,205 s each on 16 vCPUs (AMD EPYC).", "search for the weakest cut, on the learned potential PET-MAD (85 atoms): 41 s on 16 vCPUs (AMD EPYC).", "r²SCAN relaxation and single point of the cleaved cell, in our DFT code, 2 runs (85 atoms): 1,743 to 2,107 s each on 16 vCPUs (AMD EPYC).", "PBEsol relaxation of the bulk, in our DFT code (1 atoms): 13 s on 16 vCPUs (AMD EPYC).", "PBEsol single points of the bicrystal and the perfect crystal, in our DFT code (85 atoms): 1,820 s on 16 vCPUs (AMD EPYC).", "PBEsol single point of the cleaved cell, in our DFT code (85 atoms): 632 s on 16 vCPUs (AMD EPYC).", "RPBE relaxation of the bulk, in our DFT code (1 atoms): 13 s on 16 vCPUs (AMD EPYC).", "RPBE single points of the bicrystal and the perfect crystal, in our DFT code (85 atoms): 1,876 s on 16 vCPUs (AMD EPYC).", "RPBE single point of the cleaved cell, in our DFT code (85 atoms): 847 s on 16 vCPUs (AMD EPYC).", "r²SCAN single points of the bicrystal and the perfect crystal, in our DFT code (164 atoms): 1,448 s on 32 vCPUs (AMD EPYC)."]}